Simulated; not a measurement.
{"formula": "Ti5Ta2Nb", "space_group": "Fmm2", "property": "plasma frequency and Fermi velocity", "method": {"name": "r²SCAN", "program": "The DFT code and BoltzTraP2 26.3.1", "known_error": "In our tests on 28 metals, its plasma frequencies missed the measured ones by 13% in the median and were mostly too high, most of all in the magnets Fe and FeSn, at 1.7 and 2.6 times the measured."}, "notes": ["BoltzTraP2 interpolated the bands from 619 irreducible k-points. The sums over the Fermi surface are at 300 K, without spin–orbit coupling. The plasma frequency is Drude's, unscreened. All electrons are taken to have one mean free path λ, which isn't calculated. Correlations that make electrons heavier are left out."], "values": {"plasma_frequency_eV": 4.14, "rms_fermi_velocity_1e5_m_per_s": 3.11, "resistivity_times_mean_free_path_1e-16_ohm_m2": 9.51, "lowest_plasma_frequency_eV": 3.98, "highest_plasma_frequency_eV": 4.25, "resistivity_times_mean_free_path_along_best_axis_1e-16_ohm_m2": 9.11, "resistivity_times_mean_free_path_along_worst_axis_1e-16_ohm_m2": 10.0}, "structure": {"cell": {"a": 6.732, "b": 8.787, "c": 9.471}, "sites": [["Ti", "4a", 0, 0, 0], ["Ti", "8b", 0.25, 0.25, 0.0481], ["Ti", "8d", 0.248, 0, 0.2556], ["Ta", "8c", 0, 0.2494, 0.7981], ["Nb", "4a", 0, 0, 0.507]], "relaxed_in": "r²SCAN", "starting_structure": "a calculated one from the Alexandria database"}, "ground_state": {"method": "r²SCAN", "program": "dft", "energy_above_hull_meV_per_atom": 99, "magnetic_order": "none"}, "notes_on_the_results": {"notes": ["The plasma frequency is 4.25 eV along c, 4.19 along b and 3.98 along a, with a root mean square of 4.14. On their own k-mesh, these sums have 1.19 states per eV and atom at the Fermi level.", "The resistivity times λ is 9.11 × 10⁻¹⁶ Ω m² along b, 9.44 along c and 10.0 along a, with a harmonic mean of 9.51."]}, "run_times": {"this_property": ["r²SCAN single point with band energies (8 atoms, 7×7×7 k-mesh, bands at 106 k-points): 27 s on 4 vCPUs (Intel Xeon).", "r²SCAN single point with band energies, 4 runs (8 atoms, 7×7×7 k-mesh): from 17 s (bands at 254 k-points) to 23 s (bands at 619 k-points) on 16 vCPUs (AMD EPYC), summing to 79 s.", "BoltzTraP2, band interpolation and Boltzmann transport, 3 runs (8 atoms, 11 bands): from 4 s (254 irreducible k-points) to 7 s (619 irreducible k-points) on 4 vCPUs (AMD EPYC), summing to 17 s.", "Together these used 24 vCPU-minutes."]}}